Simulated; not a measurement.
{"material": "amorphous Ga₀.₆Al₀.₄O₁.₅ on 3C-SiC", "family": "amorphous insulators on silicon, germanium and other cubic channels", "design": {"channel": "3C-SiC", "host": "Ga", "guest": "Al", "share": 0.4, "nitrogen": 0}, "what": "one periodic stack of amorphous Ga₀.₆Al₀.₄O₁.₅ and 3C-SiC(001), with two interfaces", "formula": "Al16Ga24C60O80Si70", "method": "A stack is periodic, with two abrupt interfaces on 3C-SiC(001), and has no native oxide, interlayer, hydrogen or fixed charge. Both of the channel's faces end in Si. The insulator has just enough extra anions to take the electrons of the faces' cut bonds. The insulator was melted and quenched between the faces by the learned potential PET-MAD, with every mass set to 25 u, under restraints that keep the channel whole, its back bonds free of anions, the anions apart and the film unpolarised. Then r²SCAN relaxed it for up to about eight steps at one k-point, with the channel's inner planes held, and lined up the two sides by the potentials at their atoms. The insulator's edges are medians over 6 cells of the glass alone, which PET-MAD quenched and r²SCAN relaxed. They are from PBE0 with 1/ε∞ of exact exchange, in one snapshot of PET-MAD's zero-point and 300 K vibrations. The channel's edges are HSE06's at r²SCAN's lattice, with the valence edge raised as spin–orbit coupling raises r²SCAN's. The code is our DFT code, but for the channel's lattice and spin–orbit shift and the glass's ε∞, which are VASP's.", "check_against_measurements": {"summary": "This method failed its check, against internal photoemission from one group on 12 channels and photoemission from seven groups on silicon. Between channels, a change in the insulator's conduction edge over the channel's valence edge was 0.68 eV off (root mean square), where 0.5 was allowed and predicting no change gives 0.70. A change of insulator was 0.69 eV off for electrons, against 0.64, and 0.87 for holes, against 0.92. Without silica, both were about twice as far off as predicting no change. Against internal photoemission, the conduction edges of insulators other than silica lay 0.5 eV too low on silicon, on average, and 0.5 eV too high on germanium. Barriers for holes were 0.7 eV too high on average, and Al₂O₃'s and HfO₂'s on silicon 0.9 to 2.3 eV too high. Nine of the alloy channels weren't compared, SiGe among them. The channel's gap, which the barrier for electrons subtracts, is unchecked, as are the density, the permittivity and the bonds.", "properties": {}}, "caveats": ["The potential feels no long-range field, and it sets where the ions near the interface end up, and so the interface's dipole. Melting eight pairs again in r²SCAN moved their mean barriers by up to 0.7 eV, and the standard errors leave that out.", "A stack has a gap if r²SCAN gives it over 0.3 eV at its one k-point. The others are averaged in, and the mean is unsound if they are the majority.", "By our own rule, a cell is partly crystallised if its cations' strongest Bragg peak is over half a perfect crystal's. Glassy ones have 0.15 to 0.4 of it, and some lie between.", "The hybrid's gaps of these glasses can miss those of real films by about 2 eV either way. Silica's is 9.9 eV against a measured 8.9 (Afanas'ev and Stesmans, 2000)."], "this_stack": {"electron_barrier_ev": -0.023, "hole_barrier_ev": 3.185, "r2scan_gap_at_one_k_point_ev": 1.852}, "mean_of_all_stacks": {"electron_barrier_ev": 0.498, "hole_barrier_ev": 2.665, "percent_with_a_gap": 100.0}, "partly_crystallised": false, "strongest_bragg_peak_of_the_cations": 0.331, "mean_atom_of_the_channel_faces": {"bonds_to_insulator_anions": 2.0, "bonds_to_insulator_cations": 0.0, "bonds_along_the_face": 0.0, "share_with_under_four_bonds": 0.0}, "largest_force_left_ev_angstrom": 0.087, "quench_ps": 14.7, "structure_from_learned_potential": {"lattice_angstrom": [[8.708, 4.354, 0.0], [-4.354, 8.708, 0.0], [0.0, 0.0, 30.336]], "sites_fractional": [["Si", 0.0299, 0.0284, 0.4356], ["Si", 0.3177, 0.1041, 0.4269], ["Si", 0.1794, 0.394, 0.4262], ["Si", 0.4629, 0.4878, 0.4349], ["Si", 0.3923, 0.7967, 0.428], ["Si", 0.6783, 0.8847, 0.4337], ["Si", 0.6037, 0.1998, 0.4287], ["Si", 0.8942, 0.2979, 0.4295], ["Si", 0.8325, 0.5972, 0.4352], ["Si", 0.1111, 0.7066, 0.4279], ["C", 0.2488, 0.2489, 0.3925], ["C", 0.3531, 0.9492, 0.3927], ["C", 0.4448, 0.6425, 0.396], ["C", 0.5458, 0.3531, 0.3964], ["C", 0.653, 0.0434, 0.3962], ["C", 0.7491, 0.7414, 0.3986], ["C", 0.8519, 0.4508, 0.3946], ["C", 0.9535, 0.1515, 0.3944], ["C", 0.0513, 0.8619, 0.3977], ["C", 0.1465, 0.5516, 0.3926], ["Si", 0.0995, 0.1993, 0.3575], ["Si", 0.1998, 0.903, 0.3586], ["Si", 0.2986, 0.5982, 0.358], ["Si", 0.4, 0.3013, 0.3583], ["Si", 0.5034, 0.9987, 0.3583], ["Si", 0.5999, 0.6939, 0.3606], ["Si", 0.6983, 0.4035, 0.3601], ["Si", 0.8024, 0.0967, 0.3598], ["Si", 0.8988, 0.8028, 0.3613], ["Si", 0.9975, 0.5002, 0.3577], ["C", 0.15, 0.05, 0.3229], ["C", 0.45, 0.15, 0.3229], ["C", 0.35, 0.45, 0.3229], ["C", 0.65, 0.55, 0.3229], ["C", 0.55, 0.85, 0.3229], ["C", 0.85, 0.95, 0.3229], ["C", 0.75, 0.25, 0.3229], ["C", 0.05, 0.35, 0.3229], ["C", 0.95, 0.65, 0.3229], ["C", 0.25, 0.75, 0.3229], ["Si", 0.0, 0.0, 0.2871], ["Si", 0.3, 0.1, 0.2871], ["Si", 0.2, 0.4, 0.2871], ["Si", 0.5, 0.5, 0.2871], ["Si", 0.4, 0.8, 0.2871], ["Si", 0.7, 0.9, 0.2871], ["Si", 0.6, 0.2, 0.2871], ["Si", 0.9, 0.3, 0.2871], ["Si", 0.8, 0.6, 0.2871], ["Si", 0.1, 0.7, 0.2871], ["C", 0.25, 0.25, 0.2512], ["C", 0.35, 0.95, 0.2512], ["C", 0.45, 0.65, 0.2512], ["C", 0.55, 0.35, 0.2512], ["C", 0.65, 0.05, 0.2512], ["C", 0.75, 0.75, 0.2512], ["C", 0.85, 0.45, 0.2512], ["C", 0.95, 0.15, 0.2512], ["C", 0.05, 0.85, 0.2512], ["C", 0.15, 0.55, 0.2512], ["Si", 0.1, 0.2, 0.2153], ["Si", 0.2, 0.9, 0.2153], ["Si", 0.3, 0.6, 0.2153], ["Si", 0.4, 0.3, 0.2153], ["Si", 0.5, 1.0, 0.2153], ["Si", 0.6, 0.7, 0.2153], ["Si", 0.7, 0.4, 0.2153], ["Si", 0.8, 0.1, 0.2153], ["Si", 0.9, 0.8, 0.2153], ["Si", 1.0, 0.5, 0.2153], ["C", 0.15, 0.05, 0.1794], ["C", 0.45, 0.15, 0.1794], ["C", 0.35, 0.45, 0.1794], ["C", 0.65, 0.55, 0.1794], ["C", 0.55, 0.85, 0.1794], ["C", 0.85, 0.95, 0.1794], ["C", 0.75, 0.25, 0.1794], ["C", 0.05, 0.35, 0.1794], ["C", 0.95, 0.65, 0.1794], ["C", 0.25, 0.75, 0.1794], ["Si", 0.0, 0.0, 0.1435], ["Si", 0.3, 0.1, 0.1435], ["Si", 0.2, 0.4, 0.1435], ["Si", 0.5, 0.5, 0.1435], ["Si", 0.4, 0.8, 0.1435], ["Si", 0.7, 0.9, 0.1435], ["Si", 0.6, 0.2, 0.1435], ["Si", 0.9, 0.3, 0.1435], ["Si", 0.8, 0.6, 0.1435], ["Si", 0.1, 0.7, 0.1435], ["C", 0.25, 0.25, 0.1076], ["C", 0.35, 0.95, 0.1076], ["C", 0.45, 0.65, 0.1076], ["C", 0.55, 0.35, 0.1076], ["C", 0.65, 0.05, 0.1076], ["C", 0.75, 0.75, 0.1076], ["C", 0.85, 0.45, 0.1076], ["C", 0.95, 0.15, 0.1076], ["C", 0.05, 0.85, 0.1076], ["C", 0.15, 0.55, 0.1076], ["Si", 0.1006, 0.2048, 0.0723], ["Si", 0.1965, 0.9012, 0.0723], ["Si", 0.2964, 0.5994, 0.0695], ["Si", 0.4046, 0.3008, 0.0702], ["Si", 0.5016, 0.9992, 0.0731], ["Si", 0.5994, 0.6979, 0.0724], ["Si", 0.6957, 0.3992, 0.0701], ["Si", 0.7982, 0.1013, 0.0722], ["Si", 0.9004, 0.8003, 0.0727], ["Si", 0.003, 0.503, 0.0704], ["C", 0.1493, 0.0544, 0.0383], ["C", 0.4554, 0.145, 0.0361], ["C", 0.3554, 0.45, 0.0321], ["C", 0.6465, 0.5515, 0.0343], ["C", 0.5491, 0.8486, 0.0384], ["C", 0.8504, 0.9504, 0.0381], ["C", 0.7462, 0.2476, 0.0338], ["C", 0.0551, 0.3542, 0.0334], ["C", 0.9488, 0.654, 0.0351], ["C", 0.2378, 0.7533, 0.0338], ["Si", 0.9947, 0.0199, 0.004], ["Si", 0.3028, 0.0927, 0.0036], ["Si", 0.2154, 0.3782, 0.9959], ["Si", 0.4944, 0.5336, 0.9943], ["Si", 0.3931, 0.8144, 0.0039], ["Si", 0.7047, 0.8839, 0.0039], ["Si", 0.6061, 0.1661, 0.9965], ["Si", 0.8985, 0.3049, 0.0009], ["Si", 0.8001, 0.5968, 0.0007], ["Si", 0.0764, 0.732, 0.9953], ["O", 0.1891, 0.5407, 0.793], ["O", 0.1194, 0.2152, 0.5667], ["O", 0.7811, 0.5242, 0.4792], ["Ga", 0.5833, 0.282, 0.756], ["Al", 0.3723, 0.2551, 0.8284], ["Ga", 0.8994, 0.0226, 0.8439], ["O", 0.1599, 0.7054, 0.5773], ["O", 0.8492, 0.5632, 0.6965], ["Ga", 0.2073, 0.4949, 0.8943], ["O", 0.252, 0.75, 0.4554], ["O", 0.0344, 0.3252, 0.7476], ["O", 0.4059, 0.932, 0.6891], ["Al", 0.7138, 0.9706, 0.754], ["Al", 0.2444, 0.6913, 0.8169], ["O", 0.4906, 0.2006, 0.8699], ["O", 0.2136, 0.0948, 0.7255], ["O", 0.7469, 0.2505, 0.4539], ["Ga", 0.1555, 0.2735, 0.703], ["O", 0.1957, 0.2668, 0.82], ["O", 0.0426, 0.8889, 0.9749], ["O", 0.533, 0.923, 0.7684], ["O", 0.3617, 0.0966, 0.7955], ["O", 0.9395, 0.6701, 0.7779], ["O", 0.9595, 0.8544, 0.7108], ["Ga", 0.4644, 0.266, 0.6625], ["O", 0.4265, 0.1821, 0.5447], ["O", 0.183, 0.6768, 0.8728], ["Al", 0.5337, 0.7415, 0.7743], ["Al", 0.5144, 0.7791, 0.6813], ["Al", 0.0079, 0.5872, 0.6662], ["O", 0.381, 0.4298, 0.873], ["O", 0.9508, 0.0806, 0.4798], ["O", 0.119, 0.9397, 0.6421], ["Ga", 0.1714, 0.1017, 0.7867], ["O", 0.2172, 0.4701, 0.9527], ["O", 0.6483, 0.7437, 0.6407], ["Ga", 0.1277, 0.519, 0.573], ["Ga", 0.6664, 0.1989, 0.8512], ["Al", 0.8764, 0.229, 0.7639], ["O", 0.6641, 0.4055, 0.868], ["O", 0.6558, 0.9296, 0.5622], ["O", 0.5275, 0.5178, 0.4822], ["Ga", 0.7271, 0.4288, 0.6746], ["Ga", 0.8192, 0.5321, 0.7602], ["Al", 0.8062, 0.8074, 0.6699], ["O", 0.1868, 0.8281, 0.7821], ["O", 0.7404, 0.3664, 0.7357], ["O", 0.4652, 0.6848, 0.5569], ["O", 0.3484, 0.9535, 0.9763], ["O", 0.9643, 0.9236, 0.5517], ["O", 0.5586, 0.2328, 0.952], ["O", 0.6503, 0.4967, 0.5665], ["O", 0.0485, 0.4226, 0.8685], ["Ga", 0.5239, 0.5171, 0.8327], ["Ga", 0.0307, 0.8359, 0.6001], ["O", 0.9599, 0.4537, 0.556], ["O", 0.5274, 0.8435, 0.456], ["Ga", 0.3202, 0.5691, 0.6968], ["O", 0.0796, 0.4593, 0.6318], ["O", 0.8317, 0.0917, 0.726], ["O", 0.1871, 0.0561, 0.4564], ["O", 0.3037, 0.4347, 0.5639], ["Ga", 0.2918, 0.0071, 0.646], ["Ga", 0.7551, 0.1291, 0.6196], ["O", 0.8644, 0.635, 0.8739], ["Al", 0.4027, 0.0295, 0.7408], ["Ga", 0.9774, 0.0279, 0.6834], ["Ga", 0.6382, 0.6994, 0.5826], ["Al", 0.2938, 0.2499, 0.5743], ["O", 0.8106, 0.307, 0.6404], ["O", 0.6739, 0.6252, 0.795], ["O", 0.884, 0.3996, 0.805], ["O", 0.7773, 0.912, 0.8071], ["O", 0.9479, 0.1595, 0.9761], ["Ga", 0.4764, 0.4984, 0.5388], ["Ga", 0.8431, 0.746, 0.8246], ["O", 0.5715, 0.1358, 0.6251], ["O", 0.5405, 0.4823, 0.947], ["O", 0.2564, 0.2258, 0.975], ["O", 0.6845, 0.8317, 0.7138], ["O", 0.8596, 0.1827, 0.5717], ["Al", 0.8062, 0.5272, 0.5354], ["O", 0.3063, 0.3825, 0.6976], ["O", 0.4758, 0.3727, 0.7947], ["O", 0.6624, 0.0181, 0.9758], ["O", 0.4588, 0.1507, 0.4535], ["O", 0.8367, 0.9744, 0.6432], ["O", 0.6979, 0.1692, 0.7912], ["O", 0.3126, 0.1959, 0.6322], ["O", 0.4309, 0.6827, 0.82], ["Al", 0.7981, 0.8759, 0.5305], ["O", 0.4371, 0.683, 0.9758], ["O", 0.3116, 0.4358, 0.4554], ["O", 0.7528, 0.7438, 0.9759], ["O", 0.7994, 0.7057, 0.55], ["O", 0.9784, 0.6609, 0.4564], ["Al", 0.515, 0.3473, 0.9109], ["O", 0.9303, 0.7163, 0.6341], ["Ga", 0.9948, 0.1087, 0.5363], ["Ga", 0.8591, 0.4455, 0.8659], ["Al", 0.0837, 0.4028, 0.8049], ["O", 0.8232, 0.1543, 0.8774], ["O", 0.848, 0.4498, 0.9746], ["Al", 0.0197, 0.7231, 0.8958], ["O", 0.3767, 0.6834, 0.6498], ["O", 0.1365, 0.6359, 0.7043], ["O", 0.7774, 0.894, 0.475], ["O", 0.3677, 0.9321, 0.5949], ["O", 0.0406, 0.1968, 0.6619], ["O", 0.5015, 0.1711, 0.7167], ["O", 0.5469, 0.4326, 0.6667], ["Al", 0.0684, 0.7547, 0.7448], ["Ga", 0.5112, 0.0433, 0.5722], ["O", 0.0403, 0.3484, 0.4546], ["Ga", 0.3363, 0.7464, 0.5945], ["Ga", 0.978, 0.3011, 0.608], ["O", 0.9724, 0.8647, 0.864], ["O", 0.0451, 0.6593, 0.9483], ["O", 0.4605, 0.6664, 0.727], ["O", 0.987, 0.1059, 0.7976]]}, "structure_after_r2scan": {"lattice_angstrom": [[8.708, 4.354, 0.0], [-4.354, 8.708, 0.0], [0.0, 0.0, 30.336]], "sites_fractional": [["Si", 0.0309, 0.0263, 0.4351], ["Si", 0.3178, 0.1044, 0.4266], ["Si", 0.1809, 0.3941, 0.426], ["Si", 0.4635, 0.4884, 0.4344], ["Si", 0.3916, 0.7966, 0.4275], ["Si", 0.6776, 0.8843, 0.4342], ["Si", 0.604, 0.1997, 0.4285], ["Si", 0.8953, 0.2987, 0.4288], ["Si", 0.8318, 0.5987, 0.4341], ["Si", 0.1108, 0.7063, 0.4273], ["C", 0.2493, 0.2491, 0.3924], ["C", 0.353, 0.9495, 0.3926], ["C", 0.445, 0.6425, 0.3958], ["C", 0.5464, 0.3533, 0.3965], ["C", 0.6533, 0.043, 0.3965], ["C", 0.7491, 0.7427, 0.3987], ["C", 0.8522, 0.4515, 0.3944], ["C", 0.9539, 0.1507, 0.3946], ["C", 0.0518, 0.8619, 0.3975], ["C", 0.1469, 0.5513, 0.3925], ["Si", 0.1, 0.1992, 0.3576], ["Si", 0.2, 0.9034, 0.3585], ["Si", 0.2987, 0.5979, 0.358], ["Si", 0.4002, 0.3015, 0.3583], ["Si", 0.5036, 0.9986, 0.3584], ["Si", 0.5999, 0.6947, 0.3605], ["Si", 0.6986, 0.4035, 0.3599], ["Si", 0.8023, 0.0965, 0.3599], ["Si", 0.8991, 0.8029, 0.3612], ["Si", 0.9981, 0.5004, 0.3576], ["C", 0.15, 0.05, 0.3229], ["C", 0.45, 0.15, 0.3229], ["C", 0.35, 0.45, 0.3229], ["C", 0.65, 0.55, 0.3229], ["C", 0.55, 0.85, 0.3229], ["C", 0.85, 0.95, 0.3229], ["C", 0.75, 0.25, 0.3229], ["C", 0.05, 0.35, 0.3229], ["C", 0.95, 0.65, 0.3229], ["C", 0.25, 0.75, 0.3229], ["Si", 0.0, 0.0, 0.2871], ["Si", 0.3, 0.1, 0.2871], ["Si", 0.2, 0.4, 0.2871], ["Si", 0.5, 0.5, 0.2871], ["Si", 0.4, 0.8, 0.2871], ["Si", 0.7, 0.9, 0.2871], ["Si", 0.6, 0.2, 0.2871], ["Si", 0.9, 0.3, 0.2871], ["Si", 0.8, 0.6, 0.2871], ["Si", 0.1, 0.7, 0.2871], ["C", 0.25, 0.25, 0.2512], ["C", 0.35, 0.95, 0.2512], ["C", 0.45, 0.65, 0.2512], ["C", 0.55, 0.35, 0.2512], ["C", 0.65, 0.05, 0.2512], ["C", 0.75, 0.75, 0.2512], ["C", 0.85, 0.45, 0.2512], ["C", 0.95, 0.15, 0.2512], ["C", 0.05, 0.85, 0.2512], ["C", 0.15, 0.55, 0.2512], ["Si", 0.1, 0.2, 0.2153], ["Si", 0.2, 0.9, 0.2153], ["Si", 0.3, 0.6, 0.2153], ["Si", 0.4, 0.3, 0.2153], ["Si", 0.5, 1.0, 0.2153], ["Si", 0.6, 0.7, 0.2153], ["Si", 0.7, 0.4, 0.2153], ["Si", 0.8, 0.1, 0.2153], ["Si", 0.9, 0.8, 0.2153], ["Si", 1.0, 0.5, 0.2153], ["C", 0.15, 0.05, 0.1794], ["C", 0.45, 0.15, 0.1794], ["C", 0.35, 0.45, 0.1794], ["C", 0.65, 0.55, 0.1794], ["C", 0.55, 0.85, 0.1794], ["C", 0.85, 0.95, 0.1794], ["C", 0.75, 0.25, 0.1794], ["C", 0.05, 0.35, 0.1794], ["C", 0.95, 0.65, 0.1794], ["C", 0.25, 0.75, 0.1794], ["Si", 0.0, 0.0, 0.1435], ["Si", 0.3, 0.1, 0.1435], ["Si", 0.2, 0.4, 0.1435], ["Si", 0.5, 0.5, 0.1435], ["Si", 0.4, 0.8, 0.1435], ["Si", 0.7, 0.9, 0.1435], ["Si", 0.6, 0.2, 0.1435], ["Si", 0.9, 0.3, 0.1435], ["Si", 0.8, 0.6, 0.1435], ["Si", 0.1, 0.7, 0.1435], ["C", 0.25, 0.25, 0.1076], ["C", 0.35, 0.95, 0.1076], ["C", 0.45, 0.65, 0.1076], ["C", 0.55, 0.35, 0.1076], ["C", 0.65, 0.05, 0.1076], ["C", 0.75, 0.75, 0.1076], ["C", 0.85, 0.45, 0.1076], ["C", 0.95, 0.15, 0.1076], ["C", 0.05, 0.85, 0.1076], ["C", 0.15, 0.55, 0.1076], ["Si", 0.1008, 0.2038, 0.0722], ["Si", 0.1964, 0.9009, 0.0724], ["Si", 0.297, 0.5994, 0.0697], ["Si", 0.4048, 0.3003, 0.0704], ["Si", 0.5019, 0.9989, 0.0731], ["Si", 0.5994, 0.698, 0.0724], ["Si", 0.6961, 0.399, 0.0703], ["Si", 0.7985, 0.1006, 0.0722], ["Si", 0.9006, 0.8003, 0.0728], ["Si", 0.0031, 0.5026, 0.0706], ["C", 0.1493, 0.0535, 0.038], ["C", 0.4558, 0.1448, 0.0361], ["C", 0.356, 0.4497, 0.0325], ["C", 0.6468, 0.5512, 0.0344], ["C", 0.5494, 0.8484, 0.0383], ["C", 0.8508, 0.9499, 0.038], ["C", 0.7469, 0.2472, 0.0341], ["C", 0.0555, 0.3535, 0.0335], ["C", 0.9493, 0.6536, 0.0352], ["C", 0.2384, 0.7532, 0.034], ["Si", 0.9949, 0.0184, 0.0039], ["Si", 0.3034, 0.0919, 0.0038], ["Si", 0.2164, 0.3768, 0.997], ["Si", 0.495, 0.5333, 0.9949], ["Si", 0.3936, 0.8138, 0.0041], ["Si", 0.7049, 0.884, 0.0041], ["Si", 0.6076, 0.1656, 0.9974], ["Si", 0.899, 0.3038, 0.0013], ["Si", 0.8002, 0.5969, 0.001], ["Si", 0.0783, 0.7313, 0.9963], ["O", 0.1907, 0.5381, 0.7941], ["O", 0.1269, 0.2109, 0.5682], ["O", 0.7783, 0.5291, 0.4784], ["Ga", 0.5878, 0.2803, 0.7581], ["Al", 0.376, 0.2552, 0.8303], ["Ga", 0.9024, 0.0213, 0.8465], ["O", 0.1668, 0.7052, 0.5801], ["O", 0.8575, 0.5543, 0.6979], ["Ga", 0.2091, 0.4947, 0.8962], ["O", 0.2515, 0.7498, 0.455], ["O", 0.0408, 0.3196, 0.7503], ["O", 0.4119, 0.9327, 0.6904], ["Al", 0.7183, 0.9698, 0.7559], ["Al", 0.2472, 0.6881, 0.8181], ["O", 0.4926, 0.1995, 0.8716], ["O", 0.2204, 0.0935, 0.7281], ["O", 0.7484, 0.2499, 0.4534], ["Ga", 0.1643, 0.2725, 0.7056], ["O", 0.1996, 0.2652, 0.8223], ["O", 0.0418, 0.8869, 0.9744], ["O", 0.5373, 0.9206, 0.7699], ["O", 0.3669, 0.0961, 0.7973], ["O", 0.9424, 0.6703, 0.7785], ["O", 0.965, 0.8527, 0.7116], ["Ga", 0.4766, 0.2616, 0.6634], ["O", 0.4315, 0.1917, 0.5461], ["O", 0.1848, 0.6742, 0.8734], ["Al", 0.537, 0.7395, 0.7769], ["Al", 0.5213, 0.7802, 0.6835], ["Al", 0.0131, 0.5831, 0.6669], ["O", 0.3831, 0.428, 0.8736], ["O", 0.9526, 0.0699, 0.4806], ["O", 0.1261, 0.9398, 0.6433], ["Ga", 0.1759, 0.1023, 0.7889], ["O", 0.2227, 0.4678, 0.9534], ["O", 0.6548, 0.7411, 0.6428], ["Ga", 0.1299, 0.52, 0.5731], ["Ga", 0.6681, 0.1975, 0.8538], ["Al", 0.8813, 0.2268, 0.7667], ["O", 0.6681, 0.4041, 0.8688], ["O", 0.6813, 0.9759, 0.565], ["O", 0.5269, 0.5207, 0.4821], ["Ga", 0.7396, 0.4139, 0.6767], ["Ga", 0.8234, 0.5303, 0.7618], ["Al", 0.8137, 0.8079, 0.6711], ["O", 0.1924, 0.8242, 0.7827], ["O", 0.7466, 0.362, 0.7382], ["O", 0.4753, 0.6763, 0.5605], ["O", 0.3487, 0.9528, 0.9764], ["O", 0.9679, 0.9209, 0.5536], ["O", 0.5643, 0.2331, 0.9524], ["O", 0.6567, 0.4817, 0.5657], ["O", 0.0516, 0.4189, 0.8703], ["Ga", 0.5271, 0.5148, 0.8348], ["Ga", 0.0356, 0.8355, 0.6021], ["O", 0.9651, 0.4639, 0.5538], ["O", 0.5255, 0.8432, 0.4557], ["Ga", 0.3261, 0.5701, 0.6984], ["O", 0.0808, 0.4558, 0.6316], ["O", 0.838, 0.0896, 0.7288], ["O", 0.1873, 0.0575, 0.4562], ["O", 0.3062, 0.437, 0.5653], ["Ga", 0.2988, 0.0067, 0.6467], ["Ga", 0.7577, 0.1112, 0.6126], ["O", 0.8701, 0.6337, 0.8749], ["Al", 0.407, 0.0287, 0.7425], ["Ga", 0.98, 0.0288, 0.6852], ["Ga", 0.6439, 0.6638, 0.589], ["Al", 0.2978, 0.2539, 0.5763], ["O", 0.8153, 0.2923, 0.6411], ["O", 0.6776, 0.6234, 0.7961], ["O", 0.8887, 0.3991, 0.8068], ["O", 0.7818, 0.9109, 0.8089], ["O", 0.9483, 0.1587, 0.9762], ["Ga", 0.4783, 0.4933, 0.5378], ["Ga", 0.8493, 0.7451, 0.8261], ["O", 0.5769, 0.1349, 0.6271], ["O", 0.5421, 0.4837, 0.9472], ["O", 0.258, 0.2253, 0.9751], ["O", 0.6909, 0.834, 0.7147], ["O", 0.8731, 0.187, 0.5711], ["Al", 0.8105, 0.5305, 0.5335], ["O", 0.3117, 0.3841, 0.6989], ["O", 0.4799, 0.3718, 0.7962], ["O", 0.6627, 0.0178, 0.9759], ["O", 0.4587, 0.1513, 0.4534], ["O", 0.8454, 0.9721, 0.644], ["O", 0.7017, 0.1679, 0.7936], ["O", 0.3196, 0.1962, 0.6338], ["O", 0.4336, 0.6786, 0.8216], ["Al", 0.7984, 0.8787, 0.5325], ["O", 0.4367, 0.6821, 0.9759], ["O", 0.3127, 0.436, 0.4554], ["O", 0.7531, 0.7439, 0.9759], ["O", 0.789, 0.7077, 0.5523], ["O", 0.9776, 0.6617, 0.4558], ["Al", 0.5144, 0.3469, 0.913], ["O", 0.935, 0.7131, 0.6355], ["Ga", 0.0034, 0.1059, 0.5358], ["Ga", 0.8629, 0.4445, 0.8684], ["Al", 0.0869, 0.4003, 0.8073], ["O", 0.8258, 0.1543, 0.8791], ["O", 0.849, 0.4491, 0.9747], ["Al", 0.024, 0.7236, 0.898], ["O", 0.3845, 0.6836, 0.6516], ["O", 0.1414, 0.6345, 0.7048], ["O", 0.7697, 0.8909, 0.4774], ["O", 0.3767, 0.9316, 0.5953], ["O", 0.0502, 0.1952, 0.6646], ["O", 0.5061, 0.1701, 0.7187], ["O", 0.5587, 0.4284, 0.6683], ["Al", 0.0732, 0.7529, 0.7456], ["Ga", 0.5127, 0.0513, 0.5732], ["O", 0.0415, 0.3477, 0.4541], ["Ga", 0.344, 0.7452, 0.596], ["Ga", 0.9847, 0.2919, 0.6109], ["O", 0.9775, 0.8638, 0.8654], ["O", 0.0517, 0.6559, 0.9493], ["O", 0.4661, 0.6674, 0.7287], ["O", 0.9913, 0.1052, 0.8008]]}, "definitions": "The barrier for holes is the channel's valence edge less the insulator's, and that for electrons is the insulator's conduction edge less the channel's. By our own rule, the glass's valence edge passes over one filled level for every 20 anions, which in oxides usually puts it 0.2 to 0.7 eV under the highest, and with nitrogen can put it further. Its conduction edge passes over up to as many empty levels that are spread over fewer than ten atoms.", "run_times": ["r²SCAN and HSE06 on the channel's crystal in our DFT code (8 atoms): 9 s on 16 vCPUs (AMD EPYC).", "melt, quench and vibrations of the glass with PET-MAD, 6 runs (125 atoms): 1,431 to 3,516 s each on 4 vCPUs (AMD EPYC, Intel Xeon).", "r²SCAN relaxation of the glass in our DFT code, 6 runs (125 atoms): 185 to 654 s each on 16 vCPUs (AMD EPYC, Intel Xeon).", "levels of the glass in our DFT code, once with HSE06 and twice with dielectric-dependent PBE0, 6 runs (125 atoms): 289 to 630 s each on 16 vCPUs (AMD EPYC, Intel Xeon).", "melt and quench of the insulator on the channel with PET-MAD, 10 runs (250 atoms): 720 to 1,575 s each on 16 vCPUs (AMD EPYC, Intel Xeon).", "r²SCAN relaxation of the stack in our DFT code, 10 runs (250 atoms): 101 to 225 s each on 16 vCPUs (AMD EPYC, Intel Xeon)."]}